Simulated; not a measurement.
{"material": "amorphous La₂Hf₂O₇", "defect": "Ru in place of Hf", "method": "These results are calculated by density functional theory, in the hybrid HSE06 unless a key names another functional. The film is modelled by 6 periodic cells, with no surface, which were chosen from 8 for a low energy and a wide gap. First the learned potential PET-MAD-S 1.6 quenched them from the melt at about 80 K/ps, with springs to keep hot anions from pairing. r²SCAN then aged each by keeping whichever of over 100 local disturbances lowered it, and r²SCAN+rVV10 relaxed it to zero stress. Plain r²SCAN then relaxed its atoms once more. Each site is a random Hf atom of a cell. The film only relaxes about the defect, and isn't melted or annealed with it, so an impurity that was there during growth may be bonded otherwise. Our plane-wave PAW DFT code relaxed each charge at fixed volume and spin, first in r²SCAN (500 eV) from distorted starts and from the neighbouring charges' structures, and then in HSE06 (450 eV) from the best of those, at Γ. Spin–orbit coupling and zero-point motion are left out. Charged cells have Kumagai and Oba's correction, and vertical levels that of Gake et al., both in our own code, with the film's dielectric constants from perturbation theory in r²SCAN, at Γ in one to three of its cells.", "known_error": "In our tests, mostly on vacancies, H and main-group guests in oxides and nitrides, a site's thermodynamic level in HSE06 moved by 0.05 eV in VASP at the same structures (root mean square), by 0.2 in a cell four times as large, and by 0.2 with 60% more starts, which moved a mean of six sites by 0.1. Most hardly moved, and a few by 1 eV or more. Those starts moved HSE06's vertical levels by 0.4 eV, and formation energies in both HSE06 and r²SCAN by 0.2, apart from two sites in Si₃N₄. Where we compared them, HSE06's gaps of such cells lay from about 1.5 eV under measured ones (SiO₂ and AlN) to about 1 over (Nb₂O₅), so whether a level near an edge is in a real film's gap isn't settled.", "check_against_measurements": "In HSE06, eleven vertical levels in amorphous oxides were 0.9 eV from measured absorption, photoemission and detrapping energies (root mean square), which misses our bar of 0.6, though an absorption also has the attraction that these leave out. The error in a change was 1.2 eV, against 2.1 for predicting none. HSE06's thermodynamic levels in two silicate glasses failed against redox potentials in melts: under 80% of pairs were in order, and changes were worse than predicting none. A melt compensates each charge and these cells don't, and the errors follow the defect's charge, by about 1 eV for each unit.", "definitions": "A level is the Fermi level at which two relaxed charges are equal in energy, whatever barrier lies between them. A vertical level keeps the atoms of its first charge, and has no attraction between electron and hole. Each method's edges are its own highest filled and lowest empty levels of the same cell with nothing added. They can be tail states, and they and the film's own traps can lie on the miscoordinated atoms that a fast quench leaves. U is the level at which a charge gains an electron less that at which it loses one. It is given only at sites where every carrier is on or beside the defect, and the spin on the Ru changes in both steps with no bond between anions made or broken, so its mean needn't be the difference of the mean levels. A carrier counts as spread if under about half of it lies in a sphere of 15 atoms' volume. So small a cell can't hold a shallow, hydrogen-like state. A state with no unpaired electron is spin-restricted. Each method has its own state of each charge, which is the lowest that it found, except that one with a spread carrier has to be 0.7 eV lower to count, and one with a carrier trapped elsewhere 0.5 eV. Charges that weren't tried can be lower, as the film itself can trap further carriers. A bond is any contact within 0.45 Å of the covalent radii's sum that no third atom bridges at over 80°. Formation energies have the Fermi level at the method's own valence edge, and exchange atoms with hcp Ru and hcp Hf. They leave out what the glass itself gained, where undoing the defect shows a gain. If the Ru held all the change, its formal valence would be the charge plus 4. An atom's spin or share is that in its Voronoi cell.", "charges_tried": ["+2", "+1", "0", "−1", "−2"], "site": "3 of 6", "place_angstrom": [6.69, 7.65, 9.82], "bonds_of_the_Hf_that_was_there_in_r2scan": "O at 2.00, O at 2.07, O at 2.08, O at 2.09, O at 2.11, O at 2.14 Å", "the_host_cells_atoms_by_number_of_bonds_in_r2scan": {"Hf": {"5": 3, "6": 16, "7": 1}, "La": {"5": 1, "6": 3, "7": 7, "8": 8, "9": 1}, "O": {"3": 20, "4": 47, "5": 3}}, "structure_before_relaxing_made_from_the_r2scan_host": {"lattice_angstrom": [[11.878, 0.213, 0.035], [0.215, 11.761, 0.107], [0.031, 0.102, 11.601]], "positions_angstrom": {"Hf1": [8.32, 0.22, 1.72], "Hf2": [8.9, 5.42, 9.93], "Hf3": [9.6, 3.2, 1.26], "Hf4": [8.86, 8.99, 3.37], "Hf5": [3.09, 10.81, 6.84], "Hf6": [11.25, 7.83, 5.2], "Hf7": [8.63, 0.11, 5.78], "Hf8": [8.34, 3.37, 7.38], "Hf9": [8.2, 1.29, 10.08], "Hf10": [3.01, 11.13, 1.53], "Hf11": [10.87, 5.51, 7.36], "Hf12": [4.72, 1.98, 1.8], "Hf13": [6.96, 2.97, 3.93], "Hf14": [0.87, 2.73, 1.65], "Hf15": [2.46, 3.64, 7.59], "Hf16": [12.36, 8.85, 8.2], "Hf17": [5.81, 8.55, 2.03], "Hf18": [3.46, 4.99, 1.31], "Hf19": [4.3, 4.86, 4.51], "La20": [11.92, 11.23, 11.11], "La21": [5.7, 1.19, 7.35], "La22": [5.98, 11.13, 4.28], "La23": [7.05, 5.65, 1.49], "La24": [11.6, 6.52, 1.8], "La25": [3.09, 8.28, 11.35], "La26": [5.18, 4.05, 9.68], "La27": [0.02, 12.08, 7.2], "La28": [9.1, 9.24, 11.42], "La29": [11.3, 2.83, 9.51], "La30": [7.27, 6.34, 5.54], "La31": [2.79, 1.07, 9.82], "La32": [2.66, 8.25, 4.17], "La33": [1.42, 5.57, 10.1], "La34": [-1.32, 3.19, 4.52], "La35": [8.71, 8.99, 7.62], "La36": [4.11, 7.35, 7.68], "La37": [5.72, 10.82, 10.55], "La38": [2.62, 1.7, 4.64], "La39": [11.44, -0.19, 3.33], "O40": [7.03, 1.4, 5.2], "O41": [1.76, 3.27, 9.64], "O42": [10.84, 7.6, 7.4], "O43": [2.39, 10.52, -0.37], "O44": [8.33, 1.93, 0.34], "O45": [7.36, 10.03, 2.22], "O46": [9.73, 1.57, 2.54], "O47": [10.02, 0.65, 9.77], "O48": [0.94, 5.0, 7.61], "O49": [10.21, 10.87, 1.39], "O50": [0.65, 0.71, 9.46], "O51": [1.02, 7.27, 0.22], "O52": [3.57, 5.73, 11.05], "O53": [6.6, 7.38, 7.77], "O54": [8.24, 3.83, 5.38], "O55": [6.61, 1.35, 2.47], "O56": [8.28, 1.33, 7.6], "O57": [9.63, 7.95, 1.83], "O58": [4.84, 8.41, 9.79], "O59": [9.13, 5.0, 0.32], "O60": [3.68, 9.11, 6.22], "O61": [1.93, 9.9, 2.62], "O62": [4.82, 9.22, 3.61], "O63": [3.64, 5.18, 8.39], "O64": [3.09, 3.83, 5.69], "O65": [1.45, 10.37, 8.0], "O66": [6.83, 5.65, 10.36], "O67": [10.8, 9.4, 4.0], "O68": [7.43, 9.58, 9.54], "O69": [8.7, 3.3, 9.53], "O70": [5.19, 3.88, 1.0], "O71": [4.59, 9.8, 0.91], "O72": [10.36, 1.11, 5.24], "O73": [10.9, 5.29, 9.55], "O74": [10.77, 5.75, 5.37], "O75": [11.31, 2.68, 0.22], "O76": [8.23, 3.85, 2.61], "O77": [10.13, 10.65, 6.89], "O78": [1.21, 0.68, 1.27], "O79": [7.32, 10.61, 6.35], "O80": [3.87, 0.41, 2.86], "O81": [4.89, 2.86, 3.86], "O82": [4.78, 6.4, 5.62], "O83": [0.61, 7.05, 3.71], "O84": [8.97, 8.03, 5.23], "O85": [11.13, 9.45, 9.7], "O86": [3.12, 5.68, 3.22], "O87": [3.99, 2.48, 8.36], "O88": [1.44, 4.62, 0.89], "O89": [6.41, 3.6, 7.66], "O90": [7.94, 11.42, 11.49], "O91": [1.64, 11.42, 5.45], "O92": [8.78, 5.41, 7.77], "O93": [8.81, 7.41, 9.81], "O94": [6.26, 4.95, 3.9], "O95": [1.96, 7.69, 9.03], "O96": [2.93, 2.95, 2.04], "O97": [4.73, 6.87, 1.54], "O98": [4.23, 11.32, 8.5], "O99": [11.12, 4.16, 2.37], "O100": [0.59, 2.06, 3.55], "O101": [10.52, 3.43, 7.15], "O102": [0.98, 8.34, 6.09], "O103": [6.22, 1.19, 9.64], "O104": [4.39, 12.73, 11.95], "O105": [6.98, 8.09, 11.87], "O106": [1.58, 1.91, 6.97], "O107": [7.24, 7.52, 3.21], "O108": [8.74, 11.14, 3.92], "O109": [4.19, 0.26, 5.72], "Ru110": [6.69, 7.65, 9.82]}}, "gap_in_hse06_ev": 5.34, "gap_in_r2scan_ev": 4.25, "levels": [{"charges": "+2/+1", "above_valence_edge_in_hse06_ev": 0.32, "below_conduction_edge_in_hse06_ev": 5.02, "above_valence_edge_in_r2scan_ev": -0.07}, {"charges": "+1/0", "above_valence_edge_in_hse06_ev": 2.04, "below_conduction_edge_in_hse06_ev": 3.3, "above_valence_edge_in_r2scan_ev": 1.55}, {"charges": "0/−1", "above_valence_edge_in_hse06_ev": 2.68, "below_conduction_edge_in_hse06_ev": 2.66, "above_valence_edge_in_r2scan_ev": 2.08}, {"charges": "−1/−2", "above_valence_edge_in_hse06_ev": 3.42, "below_conduction_edge_in_hse06_ev": 1.92, "above_valence_edge_in_r2scan_ev": 2.71}], "vertical_levels": [{"from_charge": "+2", "to_charge": "+1", "above_valence_edge_in_hse06_ev": 1.35, "below_conduction_edge_in_hse06_ev": 3.99}, {"from_charge": "+1", "to_charge": "+2", "above_valence_edge_in_hse06_ev": -0.38, "below_conduction_edge_in_hse06_ev": 5.72, "notes_on_hse06": ["Here it lies within the valence band."]}, {"from_charge": "+1", "to_charge": "0", "above_valence_edge_in_hse06_ev": 3.01, "below_conduction_edge_in_hse06_ev": 2.33}, {"from_charge": "0", "to_charge": "+1", "above_valence_edge_in_hse06_ev": 1.06, "below_conduction_edge_in_hse06_ev": 4.29}, {"from_charge": "0", "to_charge": "−1", "above_valence_edge_in_hse06_ev": 3.7, "below_conduction_edge_in_hse06_ev": 1.64}, {"from_charge": "−1", "to_charge": "0", "above_valence_edge_in_hse06_ev": 1.65, "below_conduction_edge_in_hse06_ev": 3.69}, {"from_charge": "−1", "to_charge": "−2", "above_valence_edge_in_hse06_ev": 4.36, "below_conduction_edge_in_hse06_ev": 0.98}, {"from_charge": "−2", "to_charge": "−1", "above_valence_edge_in_hse06_ev": 2.44, "below_conduction_edge_in_hse06_ev": 2.9}], "u_by_charge_in_hse06_ev": {"+1": 1.72, "0": 0.64, "−1": 0.74}, "states_in_hse06": [{"charge": "+2", "unpaired_electrons": 2, "carriers": "on or beside the defect", "lowest_of_the_charges_tried_at_fermi_levels": "below 0.32 eV", "formation_energy_in_r2scan_ev": 6.17, "correction_included_in_hse06_ev": 0.16, "bonds_of_the_added_Ru": "O at 1.80, O at 1.87, O at 1.87, O at 1.88, O at 1.98, O at 2.03 Å", "atoms_with_most_spin": [{"atom": "Ru110", "spin": 1.29}, {"atom": "O53", "spin": 0.32, "from_the_added_atom_angstrom": 1.9, "bonds": "Ru at 1.88, La at 2.48, La at 2.66, La at 2.93 Å"}, {"atom": "O105", "spin": 0.13, "from_the_added_atom_angstrom": 2.0, "bonds": "Ru at 1.98, Hf at 2.25, La at 2.46, La at 2.75 Å"}], "other_minima": [{"uncorrected_energy_over_this_in_hse06_ev": -0.28, "unpaired_electrons": 4, "carriers": "some trapped elsewhere in the film"}], "unpaired_electrons_tried_in_either_method": [0, 2, 4], "starts": {"HSE06": 2, "r²SCAN": 15}, "largest_force_ev_per_angstrom": 0.01, "relaxed_positions_of_atoms_that_moved_over_0.15_angstrom": {"La30": [7.36, 6.26, 5.41], "O53": [6.61, 7.43, 7.98], "O58": [5.01, 8.28, 9.84], "O66": [6.78, 5.91, 10.28], "O82": [4.97, 6.29, 5.72], "O106": [1.46, 2.0, 6.9]}}, {"charge": "+1", "unpaired_electrons": 3, "carriers": "on or beside the defect", "lowest_of_the_charges_tried_at_fermi_levels": "above 0.32 eV and below 2.04 eV", "formation_energy_in_r2scan_ev": 6.1, "correction_included_in_hse06_ev": -0.01, "bonds_of_the_added_Ru": "O at 1.89, O at 1.91, O at 1.93, O at 1.98, O at 1.98, O at 2.00 Å", "atoms_with_most_spin": [{"atom": "Ru110", "spin": 2.01}, {"atom": "O53", "spin": 0.26, "from_the_added_atom_angstrom": 1.9, "bonds": "Ru at 1.91, La at 2.46, La at 2.58, La at 2.87 Å"}, {"atom": "O58", "spin": 0.23, "from_the_added_atom_angstrom": 1.9, "bonds": "Ru at 1.89, La at 2.40, La at 2.46, La at 2.72 Å"}, {"atom": "O68", "spin": 0.13, "from_the_added_atom_angstrom": 1.9, "bonds": "Ru at 1.93, La at 2.35, La at 2.41, La at 2.61 Å"}], "unpaired_electrons_tried_in_either_method": [1, 3], "starts": {"HSE06": 1, "r²SCAN": 9}, "largest_force_ev_per_angstrom": 0.006, "relaxed_positions_of_atoms_that_moved_over_0.15_angstrom": {"La30": [7.37, 6.26, 5.43], "O53": [6.68, 7.44, 7.96], "O58": [5.0, 8.31, 9.85], "O66": [6.76, 5.79, 10.29], "O82": [4.98, 6.3, 5.74], "O106": [1.43, 2.03, 6.88], "Ru110": [6.81, 7.74, 9.84]}}, {"charge": "0", "unpaired_electrons": 2, "carriers": "on or beside the defect", "lowest_of_the_charges_tried_at_fermi_levels": "above 2.04 eV and below 2.68 eV", "formation_energy_in_r2scan_ev": 7.65, "bonds_of_the_added_Ru": "O at 1.90, O at 1.99, O at 2.00, O at 2.04, O at 2.06, O at 2.07 Å", "atoms_with_most_spin": [{"atom": "Ru110", "spin": 1.48}, {"atom": "O58", "spin": 0.21, "from_the_added_atom_angstrom": 1.9, "bonds": "Ru at 1.90, La at 2.40, La at 2.44, La at 2.66 Å"}], "unpaired_electrons_tried_in_either_method": [0, 2, 4], "starts": {"HSE06": 1, "r²SCAN": 9}, "largest_force_ev_per_angstrom": 0.009, "relaxed_positions_of_atoms_that_moved_over_0.15_angstrom": {"La36": [4.28, 7.33, 7.72], "O58": [5.02, 8.35, 9.81], "O106": [1.46, 2.01, 6.9], "Ru110": [6.82, 7.73, 9.82]}}, {"charge": "−1", "unpaired_electrons": 1, "carriers": "on or beside the defect", "lowest_of_the_charges_tried_at_fermi_levels": "above 2.68 eV and below 3.42 eV", "formation_energy_in_r2scan_ev": 9.73, "correction_included_in_hse06_ev": 0.16, "bonds_of_the_added_Ru": "O at 2.04, O at 2.04, O at 2.04, O at 2.07, O at 2.13, O at 2.14 Å", "atoms_with_most_spin": [{"atom": "Ru110", "spin": 0.83}], "other_minima": [{"uncorrected_energy_over_this_in_hse06_ev": 0.91, "unpaired_electrons": 3}], "unpaired_electrons_tried_in_either_method": [1, 3, 5], "starts": {"HSE06": 2, "r²SCAN": 12}, "largest_force_ev_per_angstrom": 0.033, "relaxed_positions_of_atoms_that_moved_over_0.15_angstrom": {"La36": [4.34, 7.36, 7.76], "O53": [6.73, 7.45, 7.69], "Ru110": [6.85, 7.75, 9.8]}}, {"charge": "−2", "unpaired_electrons": 0, "carriers": "on or beside the defect", "lowest_of_the_charges_tried_at_fermi_levels": "above 3.42 eV", "formation_energy_in_r2scan_ev": 12.44, "correction_included_in_hse06_ev": 0.48, "bonds_of_the_added_Ru": "O at 2.10, O at 2.10, O at 2.12, O at 2.13, O at 2.23, O at 2.25 Å", "other_minima": [{"uncorrected_energy_over_this_in_hse06_ev": 0.72, "unpaired_electrons": 2}], "unpaired_electrons_tried_in_either_method": [0, 2, 4], "starts": {"HSE06": 2, "r²SCAN": 11}, "largest_force_ev_per_angstrom": 0.04, "relaxed_positions_of_atoms_that_moved_over_0.15_angstrom": {"La23": [6.99, 5.66, 1.34], "La36": [4.4, 7.38, 7.79], "La37": [5.75, 10.67, 10.48], "O53": [6.76, 7.44, 7.55], "O68": [7.5, 9.7, 9.48], "O93": [8.96, 7.46, 9.8], "Ru110": [6.88, 7.73, 9.79]}}]}